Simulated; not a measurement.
{"formula": "Cs2V5O13", "space_group": "I4mm", "property": "altermagnetism and spin splitting", "method": {"name": "r²SCAN+U (U = 1 eV on V)", "program": "dft", "known_error": "Its classing of a given order agreed with a second analysis for all 137 antiferromagnets in our tests, so it is as sure as the calculated order and structure."}, "notes": ["The remaining notes are on the crystal's structure and ground state.", "r²SCAN+U can choose the wrong magnetic order, or give one to a crystal that really has none.", "A U can give moments to a compound with one d electron that really has none, as it does the metal SrVO₃, and VO₂, whose ions really pair."], "values": {"is_altermagnet": false, "largest_spin_moment_within_a_sphere_μB": 0.61}, "structure": {"cell": {"a": 7.812, "c": 11.732}, "sites": [["Cs", "4b", 0, 0.5, 0], ["V", "2a", 0, 0, 0.1046], ["V", "8c", 0.2228, 0.2228, 0.7512], ["O", "2a", 0, 0, 0.9687], ["O", "8c", 0.17, 0.17, 0.1477], ["O", "8c", 0.2147, 0.2147, 0.3745], ["O", "8d", 0.2666, 0, 0.7333]], "relaxed_in": "r²SCAN+U (U = 1 eV on V)", "starting_structure": "a calculated one from the Materials Project"}, "ground_state": {"method": "r²SCAN+U", "program": "dft", "energy_above_hull_meV_per_atom": 0, "magnetic_order": "antiferromagnetic"}, "notes_on_the_results": {"notes": ["In the calculated order, spins are opposed in all of the V1–V1 pairs at 7.81 Å and in half at 8.06 Å. An element's sites are numbered as they come in the structure. The real crystal's pattern can be another.", "It isn't an altermagnet, since a translation takes one spin's atoms to the other's, which makes the two spins' bands the same at every k-point. None of the orders that were searched is one."]}}